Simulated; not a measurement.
{"formula": "AgAlCr4Se8", "space_group": "F-43m", "property": "electronic permittivity and Born charges", "method": {"name": "HSE06 perturbation theory, with the ions held, on the structure from r²SCAN, in its magnetic order", "program": "dft", "known_error": "In our tests of HSE06 on 15 magnetic insulators, beside four in which it gave no value or didn't finish, the electronic permittivity was typically 6% from the measured one, and no crystal's mean error was much over 10%, except in two compounds of Eu, whose values were 20 and 51% too high."}, "notes": ["The indices and the reflectance, at normal incidence, hold well below the gap and above the vibrations, and the polarisability is by Clausius and Mossotti's relation.", "Tensors have x along a and y in the plane of a and b, and a Born tensor is that of the atom at its site's listed position, with a row for each direction of the field. An element's sites are numbered in the structure's order.", "The structure's stability wasn't tested in HSE06.", "The remaining notes are on the crystal's structure and ground state.", "r²SCAN can choose the wrong magnetic order, or give one to a crystal that really has none."], "caution": "Some of these results are doubtful; see the notes after them.", "structure": {"cell": {"a": 10.638}, "sites": [["Ag", "4a", 0, 0, 0], ["Al", "4c", 0.25, 0.25, 0.25], ["Cr", "16e", 0.6285, 0.6285, 0.6285], ["Se", "16e", 0.3825, 0.3825, 0.3825], ["Se", "16e", 0.8615, 0.8615, 0.8615]], "relaxed_in": "r²SCAN", "starting_structure": "a calculated one, made by putting other elements into a structure from the Materials Project or the Crystallography Open Database and relaxing it with the learned potential PET-OMat"}, "values": {"electronic_permittivity": 9.02, "refractive_index": 3.0, "principal_refractive_indices": [3.003, 3.003, 3.003], "birefringence": 0.0, "reflectance_below_the_gap": 0.25, "electronic_polarisability_Å3_per_formula_unit": 52.3, "electronic_permittivity_tensor": [[9.02, 0, 0], [0, 9.02, 0], [0, 0, 9.02]], "born_charges_e": [{"site": "Ag", "mean": 0.91}, {"site": "Al", "mean": 2.89}, {"site": "Cr", "mean": 1.97, "tensor": [[1.97, 0.57, 0.57], [0.57, 1.97, 0.57], [0.57, 0.57, 1.97]]}, {"site": "Se1", "mean": -1.94, "tensor": [[-1.94, -0.27, -0.27], [-0.27, -1.94, -0.27], [-0.27, -0.27, -1.94]]}, {"site": "Se2", "mean": -0.98, "tensor": [[-0.98, 0.12, 0.12], [0.12, -0.98, 0.12], [0.12, 0.12, -0.98]]}]}, "ground_state": {"method": "r²SCAN", "program": "dft", "energy_above_hull_meV_per_atom": 0, "magnetic_order": "ferromagnetic"}, "notes_on_the_results": {"notes": ["The DFT code puts the error of ε∞ from its k-points at 0.13, or 1.4% of its mean, which is within the 5% that we allow.", "Where the gap without exact exchange is narrow or closed, as it is here, HSE06's electronic permittivity can be far off.", "The remaining notes are on the crystal's structure and ground state.", "Without a U, the gap in r²SCAN of a compound with moments on an open d shell can be several times too narrow."]}, "run_times": {"this_property": ["HSE06 single point (14 atoms, 3×3×3 k-mesh, spin-polarised): 30 s on 16 vCPUs (Intel Xeon 6975P-C).", "HSE06 DFPT permittivity and Born charges with their ground state (14 atoms, 3×3×3 k-mesh, 6×6×6 k-mesh for the field's response in a reduced basis, 2×2×2 k-mesh for the exact exchange in that response, spin-polarised): 21 min on 32 vCPUs (Intel Xeon).", "Together these used 11 vCPU-hours."]}}